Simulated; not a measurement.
{"formula": "PtP2S6", "space_group": "C2", "property": "doping limits", "method": {"name": "r²SCAN+rVV10 supercells of the charged native defects, at one k-point, corrected for their size, and set against HSE06's band edges", "program": "VASP 6.6.1, with our DFT code for the band edges and the permittivity, and pydefect 0.10.1 for the correction", "known_error": "Where two crystals' limits differed by 0.75 eV or more, the one with the lower value had reached the higher measured carrier density in 26 of 26 p-type pairs, mostly against three oxides, and 36 of 47 n-type ones, and in wide gaps the limits can be too hopeful by 0.7 eV or more."}, "notes": ["The limits are from vacancies of Pt, P and S; the vacancy of a whole P₂S₆ group; interstitial Pt, P and S; the antisites Pt on P, Pt on S, P on Pt, P on S, S on Pt and S on P. Net charges are in brackets, with any spin. The elements' usual charges are no guide here, so each is taken with its electrons paired at growing charges of both signs, up to one that is too great for it, and beyond 4 only as far as its ions' full charges lead. Unpaired electrons are tried where one of those states has a level for them. A listed state needn't be the defect's stable one anywhere in the gap, and at a high charge may include carriers that the host traps beside it. A defect that rebuilds its bonds in a way that wasn't calculated may cost less, which would make a limit too hopeful. No group was calculated as an interstitial. The supercell has 54 atoms, and its images lie 10.0 Å apart. There, at one mean-value k-point, away from Γ, VASP relaxed 219 defect structures with PBEsol, and then, with r²SCAN+rVV10, each defect's best at each charge that it held. A relaxation stops, often at its first step in the second functional, once it is predicted to gain under 4 meV more in the first or 8 meV in the second, and that gain is counted. One that runs out of steps may have up to 50 meV left. The size correction (after Kumagai and Oba) uses a static permittivity of 5.3 to 11.5 by axis.", "A limit is the Fermi level at which the first of these native defects costs nothing, and says nothing of whether a dopant dissolves or is shallow.", "The remaining notes are on the crystal's structure and ground state.", "The gap in r²SCAN+rVV10 is typically 20 to 30% too narrow, by our tests."], "caution": "Some of these results are doubtful; see the notes after them.", "values": {"host_band_gap_eV": 1.91, "p_type_limit_above_valence_band_eV": null, "n_type_limit_below_conduction_band_eV": 0.12, "growth_for_these_limits": "the only one that competing phases leave"}, "structure": {"cell": {"a": 5.784, "b": 10.016, "c": 6.705, "beta": 106.22}, "sites": [["Pt", "2a", 0, 0, 0], ["P", "4c", 0.0548, 0.6667, 0.1679], ["S", "4c", 0.2378, 0.8411, 0.2447], ["S", "4c", 0.2372, 0.1596, 0.2427], ["S", "4c", 0.2398, -0.0002, 0.7568]], "relaxed_in": "r²SCAN+rVV10", "starting_structure": "a calculated one from the Alexandria database"}, "ground_state": {"method": "r²SCAN+rVV10", "program": "our DFT code", "energy_above_hull_meV_per_atom": 8, "magnetic_order": "none"}, "notes_on_the_results": {"notes": ["Aligned by the mean electrostatic potential, HSE06's valence-band top lies 0.40 eV below r²SCAN+rVV10's, and its conduction-band bottom 0.24 eV above r²SCAN+rVV10's, whose gap is 1.27 eV with the supercell's settings. These values leave out spin–orbit coupling, which narrows the ground state's gap by 0.06 eV. The chemical potentials are bounded by the crystal's competing phases, calculated in our DFT code with r²SCAN+rVV10 at 0 K. Any lower form of its own formula is ignored. These energies put the crystal 8 meV per atom above its competing phases of other formulas, which is within the functional's error, so it is taken as level with them, which narrows the chemical potentials' range or fixes them.", "p-type limit: not settled, since the whole cell rearranged around one form of interstitial Pt (2+) and one form of interstitial S (2+), which might pin first. The structures that did settle put it at −0.12 eV or more, counted from the valence-band top into the gap. Only with the Fermi level at that value would interstitial P (3+) cost nothing. This is with chemical potentials, counted from the elements at 0 K, of −1.21 eV for Pt, −0.59 eV for P and −0.06 eV for S, in equilibrium with solid PtP₂ from the Materials Project, solid P₄S₁₀ from the Materials Project and solid PtS₂ from the Materials Project.", "In that growth, with the Fermi level at the valence-band top, the formation energies, in the order in which the donors would pin it, are 0.36 eV for interstitial P (3+), 0.77 eV for interstitial Pt (4+), 0.64 eV for interstitial S (2+), 0.85 eV for interstitial Pt (2+), 0.49 eV for P on Pt (+), 1.07 eV for interstitial P (2+, spin 1/2), 1.19 eV for Pt on S (2+), 0.78 eV for interstitial S (+, spin 1/2), 1.65 eV for the S vacancy (2+), 3.40 eV for the P₂S₆ vacancy (4+), 0.95 eV for S on P (+), 0.99 eV for the S vacancy (+, spin 1/2), 1.05 eV for P on S (+), 1.19 eV for Pt on P (+), 1.31 eV for interstitial Pt (+, spin 1/2), 1.32 eV for interstitial P (+), 3.09 eV for the P₂S₆ vacancy (2+), 1.61 eV for Pt on S (+, spin 1/2), 3.60 eV for the Pt vacancy (2+), 1.90 eV for the P vacancy (+) and 3.87 eV for the Pt vacancy (+, spin 3/2). Where a defect costs more at a greater charge, by these energies it never takes that charge with the Fermi level in the gap. Interstitial P (3+) has 6 S at 2.32 to 2.77 Å.", "n-type limit: 0.12 eV, counted from the conduction-band bottom into the gap. With the Fermi level there, the P₂S₆ vacancy (4−) costs nothing. By HSE06's edges that is too near the edge to tell whether n-type doping is hindered. This is in the same growth.", "In that growth, with the Fermi level at the conduction-band bottom, the formation energies, in the order in which the acceptors would pin it, are −0.50 eV for the P₂S₆ vacancy (4−), 0.41 eV for the S vacancy (4−), 0.82 eV for the P vacancy (5−), 0.67 eV for Pt on S (4−), 0.36 eV for Pt on S (2−), 0.57 eV for Pt on S (3−, spin 1/2), 0.98 eV for the P vacancy (4−, spin 1/2), 0.85 eV for Pt on P (3−, spin 1), 1.27 eV for Pt on P (4−, spin 1/2), 1.01 eV for the S vacancy (3−, spin 1/2), 1.44 eV for the Pt vacancy (4−), 1.63 eV for interstitial Pt (4−), 1.44 eV for the Pt vacancy (3−, spin 1/2), 1.02 eV for the S vacancy (2−), 0.52 eV for P on Pt (−), 2.17 eV for interstitial S (4−), 1.19 eV for Pt on P (2−, spin 1/2), 2.01 eV for the P vacancy (3−), 1.34 eV for S on Pt (2−), 0.69 eV for the S vacancy (−, spin 1/2), 1.50 eV for the P₂S₆ vacancy (2−), 1.63 eV for the Pt vacancy (2−, spin 1), 1.63 eV for the P vacancy (2−, spin 1/2), 2.54 eV for interstitial Pt (3−, spin 1/2), 1.18 eV for Pt on S (−, spin 1/2), 1.30 eV for P on S (−), 2.82 eV for interstitial Pt (2−, spin 1), 1.51 eV for S on Pt (−, spin 1/2), 1.60 eV for interstitial P (−), 3.21 eV for interstitial S (2−), 1.85 eV for the P₂S₆ vacancy (−, spin 1/2), 1.90 eV for the P vacancy (−, spin 1), 1.97 eV for S on P (−), 2.02 eV for Pt on P (−), 2.27 eV for the Pt vacancy (−, spin 3/2), 2.50 eV for interstitial S (−, spin 1/2) and 2.86 eV for interstitial Pt (−, spin 1/2). Where a defect costs more at a greater charge, by these energies it never takes that charge with the Fermi level in the gap. For interstitial P (3−) there is only a rough estimate from PBEsol, by which it would pin the Fermi level later. Around the P₂S₆ vacancy (4−), one S atom nearby moves 1.8 Å.", "The Pt vacancy (4+), the Pt vacancy (3+), the P vacancy (3+), the P vacancy (2+), the S vacancy (4+), the S vacancy (3+), the P₂S₆ vacancy (+), the P₂S₆ vacancy (3+), interstitial Pt (3+), interstitial P (5+), interstitial P (4+), interstitial S (4+), interstitial S (3+), Pt on P (3+), Pt on P (2+), Pt on S (4+), Pt on S (3+), P on Pt (3+), P on Pt (2+), P on S (3+), P on S (2+), S on Pt (2+), S on Pt (+), S on P (3+) and S on P (2+) are left out, since each doesn't hold that charge here, and takes electrons from the valence band or from distant atoms. The P₂S₆ vacancy (3−), interstitial S (3−), P on Pt (3−), P on Pt (2−), P on S (3−), P on S (2−), S on Pt (4−), S on Pt (3−), S on P (3−) and S on P (2−) are left out, since each doesn't hold that charge here, and gives electrons to the conduction band or to distant atoms. Whether a defect holds a charge was tested only in PBEsol or r²SCAN, so a state that is left out might be held with the Fermi level between r²SCAN's band edge and HSE06's. The n-type limit lies beyond r²SCAN's own band edge, so such a state could pin the Fermi level sooner. A hole or an electron in a wide orbital that is made of a band's own states is taken to move with that band's edge from r²SCAN to HSE06. The formation energies above include that change, which is 0.81 eV for the Pt vacancy (2+), 0.81 eV for the Pt vacancy (+, spin 3/2), 0.81 eV for the S vacancy (2+), 0.81 eV for the P₂S₆ vacancy (2+), 1.61 eV for the P₂S₆ vacancy (4+), 0.81 eV for interstitial Pt (4+), 0.48 eV for the P vacancy (3−), 0.48 eV for the S vacancy (2−), 0.48 eV for the S vacancy (4−), 0.73 eV for the S vacancy (3−, spin 1/2), 0.73 eV for interstitial Pt (2−, spin 1), 0.48 eV for interstitial Pt (4−), 0.48 eV for interstitial Pt (−, spin 1/2), 0.48 eV for interstitial Pt (3−, spin 1/2), 0.48 eV for interstitial S (2−), 0.48 eV for interstitial S (4−), 0.24 eV for Pt on P (4−, spin 1/2), 0.48 eV for Pt on S (4−) and 0.24 eV for Pt on S (3−, spin 1/2)."]}, "run_times": {"this_property": ["Our DFT code, r²SCAN single point, 2 runs (9 atoms): 7 s (48 k-points) and 19 s (192 k-points) on 4 vCPUs (AMD EPYC).", "Our DFT code, r²SCAN single point with band energies, 3 runs (9 atoms, 48 k-points): from 9 s (bands at 10 k-points) to 23 s (bands at 120 k-points) on 4 vCPUs (AMD EPYC), summing to 44 s.", "Our DFT code, HSE06 single point with band energies (9 atoms, 100 k-points, bands at 8 k-points): 1.9 min on 16 vCPUs (Intel Xeon).", "Our DFT code, r²SCAN single point with band energies (9 atoms, 100 k-points, bands at 4 k-points): 11 s on 4 vCPUs (Intel Xeon).", "Our DFT code, r²SCAN DFPT Γ-point phonons, permittivity and Born charges with their ground state (9 atoms, 108 k-points, further k-points of its own for the field's response): 54 s on 16 vCPUs (Intel Xeon).", "pydefect, finite-size charge corrections, 287 runs: 1 to 5 s each on 4 vCPUs, summing to 12 min.", "Its runs, timed or not, include those on the perfect crystal, and any on an element, but not those behind its hull of competing phases."]}}